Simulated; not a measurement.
{"formula": "C15H13ClNO2PSe", "space_group": "P-1", "property": "orbital make-up of the electronic states", "method": {"name": "r²SCAN+rVV10, with Löwdin's projections of the states", "program": "our DFT code", "known_error": "In our tests on 61 crystals, our DFT code and VASP agreed within 0.05 eV on a centre and 1 point on a share nine times in ten, but another choice of orbitals often changes a share by 10 to 60% of itself, and typically moves a centre by 0.1 eV, or by 0.3 for an early metal's d and 0.7 for a metal's p."}, "notes": ["Our DFT code projects the states on free atoms' orbitals, made orthogonal by Löwdin's method, and our own script averages over energy, so counts and shares are approximate.", "A shell's centre is the mean energy of the middle 80% of its filled states, over all its element's atoms, and its marks are the means around their 10% and 90% points. Its count includes its share of the bonds, so a formally empty shell has one too.", "Energies are from the valence-band top, and states are counted down to −12 eV. A shell may have gaps between its marks, so its centre is a mean and needn't be a level. Weight in a distant band can pull a mark far out, and the centre too.", "The shares of the highest filled and the lowest empty state are means over any states that are degenerate with them. Those within 0.3 eV can differ, since a flatter band nearby can outweigh that state.", "The rest of the states lies in shells that aren't named, such as most elements' outer s, or in no orbital, as between the atoms.", "These states are calculated without spin–orbit coupling, which would split Se 4p.", "The remaining notes are on the crystal's structure and ground state.", "In a crystal of molecules, the gap in r²SCAN+rVV10 was typically 35 to 45% narrower than by G₀W₀ in our tests."], "caution": "Some of these results are doubtful; see the notes after them.", "structure": {"cell": {"a": 8.323, "b": 9.845, "c": 9.722, "alpha": 80.27, "beta": 75.79, "gamma": 76.7}, "sites": [["C", "2i", 0.0365, 0.0182, 0.2734], ["C", "2i", 0.017, 0.1449, 0.8609], ["C", "2i", 0.0889, 0.9354, 0.1617], ["C", "2i", 0.0983, 0.4805, 0.7315], ["C", "2i", 0.121, 0.9809, 0.6351], ["C", "2i", 0.1763, 0.1426, 0.7694], ["C", "2i", 0.1908, 0.5808, 0.6218], ["C", "2i", 0.2145, 0.4758, 0.9384], ["C", "2i", 0.2275, 0.0619, 0.6555], ["C", "2i", 0.3113, 0.3976, 0.0451], ["C", "2i", 0.3438, 0.4707, 0.1437], ["C", "2i", 0.3626, 0.2515, 0.0576], ["C", "2i", 0.4232, 0.3992, 0.2515], ["C", "2i", 0.4415, 0.1783, 0.1659], ["C", "2i", 0.471, 0.253, 0.263], ["H", "2i", 0.0238, 0.7907, 0.052], ["H", "2i", -0.016, 0.5399, 0.7926], ["H", "2i", 0.0624, 0.4061, 0.6793], ["H", "2i", 0.1191, 0.0816, 0.2905], ["H", "2i", 0.1598, 0.9183, 0.5467], ["H", "2i", 0.2123, 0.9339, 0.0914], ["H", "2i", 0.2311, 0.6536, 0.6727], ["H", "2i", 0.2977, 0.5261, 0.5487], ["H", "2i", 0.3038, 0.5842, 0.134], ["H", "2i", 0.35, 0.0633, 0.5842], ["H", "2i", 0.4479, 0.4575, 0.3267], ["H", "2i", 0.476, 0.0647, 0.1737], ["H", "2i", 0.4683, 0.8028, 0.6514], ["P", "2i", 0.3154, 0.2398, 0.8041], ["O", "2i", 0.1446, 0.5992, 0.9423], ["O", "2i", 0.3287, 0.1739, 0.9665], ["N", "2i", 0.2007, 0.4024, 0.8332], ["Se", "2i", 0.4523, 0.7647, 0.3381], ["Cl", "2i", 0.0459, 0.6849, 0.517]], "relaxed_in": "r²SCAN+rVV10", "starting_structure": "a measured one from the Crystallography Open Database"}, "values": {"filled_shells": {"C 2p": {"electrons_per_atom": 2.8, "centre_eV": -4.85, "lower_mark_eV": -9.4, "upper_mark_eV": -1.1}, "H 1s": {"electrons_per_atom": 0.7, "centre_eV": -5.63, "lower_mark_eV": -9.9, "upper_mark_eV": -2.9}, "P 3p": {"electrons_per_atom": 1.9, "centre_eV": -6.25, "lower_mark_eV": -10.9, "upper_mark_eV": -1.6}, "O 2p": {"electrons_per_atom": 4.6, "centre_eV": -4.19, "lower_mark_eV": -8.5, "upper_mark_eV": -0.9}, "N 2p": {"electrons_per_atom": 3.6, "centre_eV": -5.37, "lower_mark_eV": -10.5, "upper_mark_eV": -1.0}, "Se 4p": {"electrons_per_atom": 4.5, "centre_eV": -0.8, "lower_mark_eV": -4.2, "upper_mark_eV": -0.1}, "Cl 3p": {"electrons_per_atom": 5.1, "centre_eV": -2.55, "lower_mark_eV": -5.6, "upper_mark_eV": -1.3}}, "shares_within_0.3_eV_of_the_valence_band_top_percent": {"Se 4p": 74, "C 2p": 12, "O 2p": 5, "N 2p": 3, "P 3p": 3, "Cl 3p": 1, "H 1s": 1, "the rest": 3}, "shares_within_0.3_eV_of_the_conduction_band_bottom_percent": {"C 2p": 71, "O 2p": 10, "P 3p": 5, "N 2p": 4, "Se 4p": 3, "H 1s": 1, "the rest": 7}, "shares_of_the_highest_filled_state_percent": {"Se 4p": 66, "C 2p": 15, "O 2p": 7, "N 2p": 6, "P 3p": 2, "H 1s": 1, "Cl 3p": 1, "the rest": 2}, "shares_of_the_lowest_empty_state_percent": {"C 2p": 71, "O 2p": 10, "N 2p": 5, "P 3p": 4, "Se 4p": 3, "H 1s": 1, "the rest": 6}}, "ground_state": {"method": "r²SCAN+rVV10", "program": "our DFT code", "energy_above_hull_meV_per_atom": 228, "magnetic_order": "none"}, "notes_on_the_results": {"notes": ["What a shell has below the lowest energy that is counted, as in the 2s bands of N, O and F, is left out, so its count can be short. That limit may run through a band here, so the marks and centres of P 3p and N 2p may depend on it.", "The remaining notes are on the crystal's structure and ground state.", "Its volume ends 6% smaller than in the measured structure from which it began. The calculation leaves out thermal and zero-point expansion."]}, "run_times": {"this_property": ["Our DFT code, r²SCAN+rVV10 single point with density of states (68 atoms, 36 k-points, 252-point k-mesh for the density of states): 4.3 min on 16 vCPUs (Intel Xeon)."]}}